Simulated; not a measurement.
{"formula": "MgAlB14", "space_group": "Imma", "property": "orbital make-up of the electronic states", "method": {"name": "r²SCAN, with Löwdin's projections of the states", "program": "our DFT code", "known_error": "In our tests on 61 crystals, our DFT code and VASP agreed within 0.05 eV on a centre and 1 point on a share nine times in ten, but another choice of orbitals often changes a share by 10 to 60% of itself, and typically moves a centre by 0.1 eV, or by 0.3 for an early metal's d and 0.7 for a metal's p."}, "notes": ["Our DFT code projects the states on free atoms' orbitals, made orthogonal by Löwdin's method, and our own script averages over energy, so counts and shares are approximate.", "A shell's centre is the mean energy of the middle 80% of its filled states, over all its element's atoms, and its marks are the means around their 10% and 90% points. Its count includes its share of the bonds, so a formally empty shell has one too.", "Energies are from the Fermi level, and states are counted down to −17 eV. A shell may have gaps between its marks, so its centre is a mean and needn't be a level. Weight in a distant band can pull a mark far out, and the centre too.", "Densities of states are of both spins, and are converged to about 5%, except beside narrow peaks and in dips. Those at the Fermi level are averaged over about 0.1 eV, so beside a steep edge they take in its tail.", "The rest of the states lies in shells that aren't named, such as most elements' outer s, or in no orbital, as between the atoms. Most metals' empty p shells aren't projected on, so their neighbours' counts and shares take in part of that weight."], "structure": {"cell": {"a": 5.9, "b": 10.323, "c": 8.099}, "sites": [["Mg", "4e", 0, 0.25, 0.6519], ["Al", "4c", 0.25, 0.25, 0.25], ["B", "8h", 0, 0.0877, 0.1711], ["B", "8h", 0, 0.1491, 0.3827], ["B", "8h", 0, 0.1669, 0.9679], ["B", "16j", 0.1604, 0.0631, 0.8364], ["B", "16j", 0.2461, 0.0808, 0.0465]], "relaxed_in": "r²SCAN", "starting_structure": "a calculated one from the Alexandria database"}, "values": {"filled_shells": {"Al 3p": {"electrons_per_atom": 1.3, "centre_eV": -9.75, "lower_mark_eV": -14.7, "upper_mark_eV": -3.8}, "B 2p": {"electrons_per_atom": 2.4, "centre_eV": -6.94, "lower_mark_eV": -12.7, "upper_mark_eV": -3.4}}, "states_at_the_fermi_level_per_eV_per_atom": 0.073, "mean_states_per_eV_per_atom_in_ranges_from_the_fermi_level": {"−1.5 to 0 eV": 0.042, "−0.3 to 0 eV": 0.058, "0 to 0.3 eV": 0.11, "0 to 1.5 eV": 0.14}, "shares_at_the_fermi_level_percent": {"B 2p": 65, "Al 3p": 6, "the rest": 29}, "states_at_the_fermi_level_per_eV_per_atom_of_its_element": {"Al 3p": 0.073, "B 2p": 0.054}}, "ground_state": {"method": "r²SCAN", "program": "our DFT code", "energy_above_hull_meV_per_atom": 28, "magnetic_order": "none"}, "notes_on_the_results": {"notes": ["Within 1.5 eV of the Fermi level the density of states, per eV and atom and averaged over about 0.1 eV, is highest (0.20) at +1.40 eV. Unaveraged, it is under 0.002, as in a gap or a very light band, from about −2.33 to −1.43 eV.", "The remaining notes are on the crystal's structure and ground state.", "The ground state's Fermi level lies about 1.4 eV above a gap of about 1.0 eV, with 2 electrons between them for every 32 atoms."]}, "run_times": {"this_property": ["Our DFT code, r²SCAN single point with density of states (32 atoms, 8×8×8 k-mesh, 14×14×14 k-mesh for the density of states): 76 s on 16 vCPUs (AMD EPYC)."]}}